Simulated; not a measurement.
{"formula": "NaCaMn2(HPO4)2(PO4)", "space_group": "C2/c", "property": "electric field gradients and quadrupole couplings", "method": {"name": "r²SCAN+U (U = 1.7 eV on Mn)", "program": "dft", "known_error": "In our tests on 74 crystals, none a known magnet or with a U, 83 quadrupole couplings lay typically 10% from the measured ones, but small ones can be far off, and in four salts with nearly degenerate d orbitals Fe's Mössbauer splittings were mostly 1.6 to 3 times too large."}, "notes": ["The gradients are for atoms at rest. Vzz is the tensor's principal value of largest size. A coupling is the size of eQVzz/h, for the isotope's tabulated quadrupole moment Q (Stone, IAEA, INDC(NDS)-0833, 2021). A site's number counts its element's sites in the structure's order.", "The gradients are those of the magnetic state, whose order, uneven filling of the orbitals or slight distortion can give a site a gradient or an asymmetry that the structure's symmetry forbids. Where it makes a site's atoms differ, the largest is given. An NQR line leaves out the hyperfine field of that order, which would split it.", "Our tests had no ²H. Where water or a CH₃, NH₃ or NH₄ group turns, a measured coupling is an average, and can be far smaller.", "The remaining notes are on the crystal's structure and ground state.", "In our tests on oxides of divalent Mn or Ni, the gap in r²SCAN with a U was mostly too narrow, by up to 1.8 eV.", "r²SCAN+U can choose the wrong magnetic order, or give one to a crystal that really has none."], "caution": "Some of these results are doubtful; see the notes after them.", "values": {"sites": {"Na": {"Vzz_1e21_V_per_m2": -1.15, "asymmetry": 0.26, "Vzz_axis": "at 15° to its shortest bond (to O)", "isotope": "23Na", "quadrupole_coupling_size_MHz": 2.88, "highest_NQR_line_MHz": 1.46}, "Ca": {"Vzz_1e21_V_per_m2": -2.32, "asymmetry": 0.05, "isotope": "43Ca", "quadrupole_coupling_size_MHz": 2.28, "highest_NQR_line_MHz": 0.489}, "Mn": {"Vzz_1e21_V_per_m2": 2.15, "asymmetry": 0.59, "isotope": "55Mn", "quadrupole_coupling_size_MHz": 17.1, "highest_NQR_line_MHz": 4.85}, "H": {"Vzz_1e21_V_per_m2": 1.96, "asymmetry": 0.22, "isotope": "2H", "quadrupole_coupling_size_MHz": 0.136, "highest_NQR_line_MHz": 0.109}, "P1": {"Vzz_1e21_V_per_m2": 0.38, "asymmetry": 0.66}, "P2": {"Vzz_1e21_V_per_m2": 3.94, "asymmetry": 0.13}, "O1": {"Vzz_1e21_V_per_m2": 8.98, "asymmetry": 0.1, "isotope": "17O", "quadrupole_coupling_size_MHz": 5.56, "highest_NQR_line_MHz": 1.67}, "O2": {"Vzz_1e21_V_per_m2": 9.18, "asymmetry": 0.31, "isotope": "17O", "quadrupole_coupling_size_MHz": 5.68, "highest_NQR_line_MHz": 1.67}, "O3": {"Vzz_1e21_V_per_m2": 8.39, "asymmetry": 0.41, "isotope": "17O", "quadrupole_coupling_size_MHz": 5.19, "highest_NQR_line_MHz": 1.51}, "O4": {"Vzz_1e21_V_per_m2": 11.3, "asymmetry": 0.89, "isotope": "17O", "quadrupole_coupling_size_MHz": 6.98, "highest_NQR_line_MHz": 1.88}, "O5": {"Vzz_1e21_V_per_m2": 8.88, "asymmetry": 0.38, "isotope": "17O", "quadrupole_coupling_size_MHz": 5.49, "highest_NQR_line_MHz": 1.61}, "O6": {"Vzz_1e21_V_per_m2": 9.16, "asymmetry": 0.44, "isotope": "17O", "quadrupole_coupling_size_MHz": 5.67, "highest_NQR_line_MHz": 1.64}}}, "structure": {"cell": {"a": 12.523, "b": 12.452, "c": 6.719, "beta": 115.32}, "sites": [["Na", "4e", 0, 0.052, 0.25], ["Ca", "4e", 0, 0.7131, 0.25], ["Mn", "8f", 0.2184, 0.1631, 0.6408], ["H", "8f", 0.1265, 0.5006, 0.8008], ["P", "4e", 0, 0.3099, 0.25], ["P", "8f", 0.2133, 0.1038, 0.1149], ["O", "8f", 0.0451, 0.2373, 0.4565], ["O", "8f", 0.0984, 0.3821, 0.2411], ["O", "8f", 0.1487, 0.0021, 0.5939], ["O", "8f", 0.1527, 0.4223, 0.8402], ["O", "8f", 0.1601, 0.1691, 0.902], ["O", "8f", 0.2171, 0.1704, 0.3082]], "relaxed_in": "r²SCAN+U (U = 1.7 eV on Mn)", "starting_structure": "a measured one from the Crystallography Open Database"}, "ground_state": {"method": "r²SCAN+U", "program": "dft", "energy_above_hull_meV_per_atom": 0, "magnetic_order": "antiferromagnetic"}, "notes_on_the_results": {"notes": ["Where the asymmetry is near 1, Vzz's sign and axis say little."]}, "run_times": {"this_property": ["r²SCAN+U single point with electric field gradients (84 atoms, 48 k-points, spin-polarised): 2.1 min on 16 vCPUs (AMD EPYC)."]}}